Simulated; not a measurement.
{"formula": "La3Ag4Sn4", "space_group": "Immm", "property": "Bader charges", "method": {"name": "r²SCAN, with Bader's analysis of the density", "program": "our DFT code", "known_error": "In our tests on over 100 crystals, our DFT code's and VASP's mean charges of an element differed by 0.01 e in the median, and by about 0.3 e at most, in perchlorates, where our DFT code's match a calculation with all the electrons."}, "notes": ["Sites are numbered by element in the order of the structure's list, and are given only where an element's atoms differ by 0.05 e or more.", "A Bader charge is not an oxidation state: in a salt it's usually smaller, and in an alloy it also counts how the atoms share the space.", "Our own script averages the atoms' charges, and gives any maximum of the density on a bond between two like atoms of a non-metal or metalloid to those atoms.", "Electrons between the atoms, as in an electride, count as an atom's unless the density has a maximum there.", "The values leave out spin–orbit coupling."], "values": {"mean_charges_e": {"La": 1.49, "Ag": -0.45, "Sn": -0.66}, "charges_of_unlike_sites_e": {"Sn1": -0.91, "Sn2": -0.42}, "mean_basin_volumes_Å3": {"La": 24.1, "Ag": 22.4, "Sn": 29.3}}, "structure": {"cell": {"a": 4.753, "b": 7.442, "c": 15.787}, "sites": [["La", "2a", 0, 0, 0], ["La", "4j", 0.5, 0, 0.3683], ["Ag", "8l", 0, 0.3088, 0.3317], ["Sn", "4h", 0, 0.1919, 0.5], ["Sn", "4i", 0, 0, 0.2164]], "relaxed_in": "r²SCAN", "starting_structure": "a calculated one from the Materials Project"}, "ground_state": {"method": "r²SCAN", "program": "our DFT code", "energy_above_hull_meV_per_atom": 0, "magnetic_order": "none"}, "run_times": {"this_property": ["Our DFT code, r²SCAN single point with Bader charges (11 atoms, 384 k-points): 17 s on 16 vCPUs (AMD EPYC)."]}}